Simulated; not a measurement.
{"formula": "Y7IrSe5", "space_group": "Cmc2_1", "property": "relaxed structure and formation energy", "method": {"name": "r²SCAN+rVV10", "program": "dft"}, "notes": ["The values with spin–orbit coupling rest on a further run, with no atom moved and the spins started along c. All the others leave it out.", "The hull is built from a list of measured and predicted phases of these elements, in the same method. Most of those were relaxed by a learned potential and then loosely by DFT, which in a few left the potential's cell as it was.", "In our tests the cohesive energies of 22 transition metals missed by 0.4 eV per atom on average, and a compound carries its elements' errors in proportion.", "The states at the Fermi level are averaged over about 0.1 eV.", "A label such as Y1 counts that element's sites, in the structure's order.", "The formation energy is relative to hcp Y (ferromagnetic in r²SCAN+rVV10, unlike the real metal; the moments lower that metal by about 40 meV per Y atom), fcc Ir and trigonal Se.", "Our list of phases has no other structure of this formula, so none was compared."], "caution": "Some of these results are doubtful; see the notes after them.", "values": {"formation_energy_eV_per_atom": -1.739, "energy_above_hull_meV_per_atom": 17, "cohesive_energy_eV_per_atom": 5.7, "band_gap_eV": 0.0, "states_at_fermi_level_per_eV_per_atom": 0.39, "unenhanced_sommerfeld_coefficient_mJ_per_K2_per_mol_of_atoms": 0.93, "density_g_per_cm3": 6.27, "volume_Å3_per_atom": 24.62, "magnetic_order": "ferromagnetic", "kind_of_order_is_decided_in_this_method": false, "net_moment_μB_per_formula_unit": 0.42, "formation_energy_with_spin_orbit_eV_per_atom": -1.735, "band_gap_with_spin_orbit_eV": 0.0, "states_at_fermi_level_with_spin_orbit_per_eV_per_atom": 0.4, "dimensions_of_bonding": 3, "is_polar": true, "nearest_neighbours_Å": {"Y–Ir": 2.8, "Y–Se": 2.81}, "neighbours": {"Y1": "2 Ir at 2.80 Å, 2 Se at 2.91 and 2.95 Å and 3 Y (1 at 3.63 and 2 at 3.72 Å)", "Y2 and Y3": "6 Se at 2.81 to 2.89 Å [YSe₆ octahedron, angles 86 to 94°]", "Y4": "3 Se (1 at 2.84 and 2 at 2.93 Å), 2 Ir at 3.06 Å and 2 Y at 3.28 and 3.63 Å", "Y5": "2 Ir at 2.84 Å, 3 Se (1 at 2.89 and 2 at 2.95 Å) and 3 Y (1 at 3.28 and 2 at 3.62 Å)", "Y6": "5 Se (2 at 2.86, 2 at 2.90 and 1 at 3.24 Å), 1 Ir at 2.96 Å and 4 Y (2 at 3.62 and 2 at 3.72 Å)", "Y7": "5 Se (2 at 2.84, 2 at 2.85 and 1 at 2.99 Å) [YSe₅ square pyramid]", "Ir": "7 Y at 2.80 to 3.06 Å", "Se1, Se2 and Se4": "6 Y at 2.81 to 2.95 Å", "Se3": "6 Y (1 at 2.82, 2 at 2.83 and 3 at 2.84 Å)", "Se5": "6 Y at 2.84 to 3.24 Å"}, "shortest_distances_of_other_pairs_Å": {"Ir–Ir": 3.95}, "lowest_mixture_of_other_formulas": [{"formula": "Y6IrSe5", "space_group": "C2/m", "share_of_atoms": 0.923, "formation_energy_eV_per_atom": -1.902, "structure_is_from": "Alexandria"}, {"formula": "Y", "share_of_atoms": 0.077}], "energy_above_that_mixture_meV_per_atom": 17}, "structure": {"cell": {"a": 3.947, "b": 13.377, "c": 24.246}, "sites": [["Y", "4a", 0, 0.0464, 0], ["Y", "4a", 0, 0.1294, 0.2821], ["Y", "4a", 0, 0.1479, 0.7096], ["Y", "4a", 0, 0.29, 0.0662], ["Y", "4a", 0, 0.3079, 0.9312], ["Y", "4a", 0, 0.3939, 0.374], ["Y", "4a", 0, 0.4226, 0.6377], ["Ir", "4a", 0, 0.3072, 0.4861], ["Se", "4a", 0, 0.0462, 0.3895], ["Se", "4a", 0, 0.0631, 0.6038], ["Se", "4a", 0, 0.2135, 0.1755], ["Se", "4a", 0, 0.2313, 0.8197], ["Se", "4a", 0, 0.4874, 0.2506]], "relaxed_in": "r²SCAN+rVV10", "before_relaxation": {"source": "a calculated one from the Alexandria database", "space_group": "Cmc2_1", "cell": {"a": 3.966, "b": 13.47, "c": 24.441}, "sites": [["Y", "4a", 0, 0.0461, 0], ["Y", "4a", 0, 0.1305, 0.2831], ["Y", "4a", 0, 0.1482, 0.7093], ["Y", "4a", 0, 0.2883, 0.0663], ["Y", "4a", 0, 0.3066, 0.9307], ["Y", "4a", 0, 0.3941, 0.3752], ["Y", "4a", 0, 0.4234, 0.6376], ["Ir", "4a", 0, 0.3071, 0.4879], ["Se", "4a", 0, 0.047, 0.3901], ["Se", "4a", 0, 0.064, 0.6034], ["Se", "4a", 0, 0.2126, 0.1756], ["Se", "4a", 0, 0.2295, 0.8196], ["Se", "4a", 0, 0.4879, 0.2506]]}}, "notes_on_the_results": {"notes": ["DFT reaches this structure both by itself and after a learned potential has taken the relaxation's first steps. No distortion of lower symmetry was looked for, except any that an order of spins or orbitals brings, so the crystal may be unstable against one.", "Through its 2 to 6 Se, each Y shares edges with 0 to 12 Y, and corners with 6 to 10 Y (Y–Se–Y 77 to 179°). That count leaves out Ir.", "The magnetic order is undecided, since a rougher run with opposed spins, which are slight within the atomic spheres, ended near or below parallel spins and wasn't followed up. DFT often gives a metal weak moments that the real one lacks, so this one's may not be real."], "on_the_method": {"known_error": "On compounds with a large volume per atom in our tests, it missed measured formation enthalpies by 0.06 eV per atom and volumes by 1.7% on average. Its competing phases and elements may have used any of our builds. Put on one zero, their energies agreed within 0.13 meV per atom in nine of ten, but about one magnetic run in fifty ended in another state."}}, "run_times": {"relaxation_and_ground_state": ["The learned potential PET-MAD, first guess at the structure, which DFT may not use (26 atoms): 12 s on 4 vCPUs (Intel Xeon).", "r²SCAN+rVV10 single point, 16 runs: from 23 s (26 atoms, 54 k-points, light settings) to 8.2 min (52 atoms, 48 k-points, spin-polarised, light settings) on 16 vCPUs (Intel Xeon), summing to 32 min.", "r²SCAN+rVV10 relaxation, 4 runs (26 atoms): from 1.9 min (40 k-points, spin-polarised, 5 steps) to 5.0 min (80 k-points, spin-polarised, 6 steps) on 16 vCPUs (Intel Xeon), summing to 12 min.", "r²SCAN+rVV10 single point with band energies (26 atoms, 150 k-points, bands at 90 k-points, spin-polarised): 4.6 min on 16 vCPUs (Intel Xeon).", "r²SCAN+rVV10 single point with density of states (26 atoms, 54 k-points, 432-point k-mesh for the density of states, spin-polarised): 2.5 min on 16 vCPUs (Intel Xeon).", "r²SCAN+rVV10+SOC single point with density of states (26 atoms, 54 k-points, 432-point k-mesh for the density of states): 8.4 min on 16 vCPUs (Intel Xeon).", "Together these used 16 vCPU-hours."]}}